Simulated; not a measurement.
{"material": "amorphous As₄₃Sb₁₈Se₃₉", "nominal_atomic_percent": {"As": 43.0, "Sb": 18.0, "Se": 39.0}, "how_its_cells_were_made": "A learned potential (a NEP) cooled 6 melts of about 100 atoms (starting temperature 1200 K) at 0.7 K/ps, under 0.3 GPa, and another, PET-MAD, annealed them. VASP, in r²SCAN+rVV10 without spin, then relaxed each glass's atoms and volume at 0 K. The melts were cooled under a load, which was chosen to bring six trial glasses near their measured densities. So fast a quench leaves more disorder than a real glass has, and the composition may really crystallise or unmix.", "cells": 6, "density": {"method": "The volume that VASP's r²SCAN+rVV10 gave after the learned potential's quench.", "known_error": "It was about 4% under the measured density in 32 chalcogenide glasses and films.", "g_per_cm3": 4.94}, "thermal_conductivity": {"method": "Calculated by the harmonic theory of Allen and Feldman, in r²SCAN+rVV10 without spin, by our plane-wave PAW DFT code. That relaxed each cell's atoms again at its volume, to 0.003 eV/Å, and found its force constants by perturbation theory, at 300 eV and Γ. They were interpolated to 4×4×4 wavevectors, with the long-ranged forces of the Born charges. Those forces are left out in cells 2 and 4, where the filled and empty levels at that k-point, which may be a defect's, lie within 0.5 eV, and the levels there are smeared by 0.05 eV. A mode's diffusivity sums its couplings to the others by the heat flux, and we gave that sum's delta function a Gaussian's standard deviation of 0.37 to 0.4 meV, which is four spacings of the lower half of the modes. The modes have Bose–Einstein statistics, and the structure is frozen at every temperature. Anharmonicity, the long free paths of sound waves, any electrons' heat and a film's interfaces are left out.", "known_error": "It usually reads low, and it failed its check on changes. For about 35 chalcogenide glasses and films at room temperature, it gave a median of about 0.75 of the measured value, and 0.6 to 1.15 for eight in ten. Most bulk selenides read about 0.7, as did Ge₂Sb₂Te₅, the best-measured film, while one laboratory's films and two Te-rich glasses mostly read high. It followed the changes among bulk Ge–Ga–Se glasses, but among like tellurides it did worse than assuming none. Other temperatures are unchecked, and many such glasses soften or crystallise below 600 K.", "numerical_tests": "In tests on about ten chalcogenide cells, another k-point moved the value at 300 K by up to 4%, and the recommended 500 eV by about 1% at most. Leaving out the Born charges' forces lowered it by 2 to 6%. VASP's force constants, with our own sum, gave 7% more in one cell. Twice the atoms moved GeSe₂'s by −1 ± 3%.", "cautions": ["Some of these results are doubtful; see the notes after them."], "at_300_k_w_per_m_k": 0.157, "its_standard_error_over_the_cells": 0.002, "by_cell_at_300_k_w_per_m_k": {"1": 0.149, "2": 0.153, "3": 0.163, "4": 0.159, "5": 0.156, "6": 0.163}, "thermal_diffusivity_at_300_k_mm2_per_s": 0.113, "by_temperature_w_per_m_k": {"100 K": 0.143, "150 K": 0.151, "200 K": 0.154, "250 K": 0.156, "300 K": 0.157, "400 K": 0.158, "500 K": 0.159, "600 K": 0.159}, "notes_on_the_results": {"cautions": ["In cell 6, some interpolated modes away from Γ are imaginary, and are left out."]}}, "minimum_thermal_conductivity": {"method": "Cahill and Pohl's formula, for comparison, with the speeds of sound from Voigt's averages of VASP's r²SCAN+rVV10 elastic constants. For those a learned potential proposed how the ions follow a strain.", "known_error": "It reads high. For about 35 chalcogenides, the value at 300 K was a median 1.3 times the measured one, and 1.1 to 2.1 for eight in ten. Such cells' Young's moduli average about 14% under the measured ones, so the speeds are probably a little low.", "longitudinal_and_transverse_speeds_km_per_s": [2.32, 1.26], "at_300_k_w_per_m_k": 0.28, "at_high_temperature_w_per_m_k": 0.29}, "thermodynamics": {"method": "Our harmonic sums over the same r²SCAN+rVV10 modes of our DFT code, at constant volume.", "known_error": "They weren't checked against measurements. They leave out anharmonicity, expansion, the glass transition and the configurational entropy.", "heat_capacity_j_per_g_k": {"100 K": 0.211, "150 K": 0.249, "200 K": 0.267, "250 K": 0.276, "300 K": 0.281, "400 K": 0.286, "500 K": 0.289, "600 K": 0.29}, "vibrational_entropy_at_300_k_j_per_k_and_mole_of_atoms": 42.0, "zero_point_energy_mev_per_atom": 24.9}, "vibrations": {"method": "Our sums over the same harmonic r²SCAN+rVV10 modes and Allen–Feldman diffusivities of our DFT code, with the cells pooled. A participation ratio is 1 where all atoms share a mode's energy equally.", "known_error": "They weren't checked against measurements. In four cells of various glasses, VASP's wavenumbers agreed within about 5 cm⁻¹ (root mean square). So small a cell describes the lowest band poorly, and overstates a localised mode's participation ratio.", "columns": ["per cent of the modes", "their mean diffusivity in mm²/s", "per cent of the conductivity at 300 K", "their mean participation ratio at Γ", "per cent of the infrared intensity at Γ, by the Born charges of cells 1, 3, 5 and 6"], "by_wavenumber_per_cm": {"0 to 20": [2.2, 0.511, 10.5, 0.4, 0.3], "20 to 40": [8.5, 0.299, 23.3, 0.48, 1.9], "40 to 60": [11.1, 0.212, 21.6, 0.47, 3.3], "60 to 80": [11.4, 0.159, 16.6, 0.46, 4.8], "80 to 100": [10.1, 0.116, 10.7, 0.42, 6.0], "100 to 120": [8.1, 0.076, 5.6, 0.33, 7.0], "120 to 140": [4.9, 0.045, 2.0, 0.23, 5.3], "140 to 160": [2.8, 0.023, 0.6, 0.1, 8.1], "160 to 180": [4.4, 0.037, 1.4, 0.12, 17.7], "180 to 200": [7.1, 0.037, 2.3, 0.16, 17.1], "200 to 220": [9.5, 0.032, 2.6, 0.2, 12.7], "220 to 240": [10.1, 0.02, 1.7, 0.17, 8.1], "240 to 260": [7.6, 0.018, 1.1, 0.13, 5.7], "260 to 280": [2.2, 0.007, 0.1, 0.07, 2.2]}}, "dielectric_response": {"method": "Perturbation theory in r²SCAN+rVV10 by our DFT code, on one shifted k-point, with the ions' part from the harmonic modes at Γ. One soft mode can dominate that part in a cell, so these are medians over cells 1, 3, 5 and 6.", "known_error": "These weren't checked against measurements, and defect levels in a quenched cell's gap can inflate them. In 99 chalcogenide cells the electronic constant was a median 6% above that of a method in VASP, and the static one 9%. In cells 1, 3, 5 and 6, the program warned that the k-points may be too few for this response.", "electronic_dielectric_constant": 11.8, "static_dielectric_constant": 19.6, "mean_born_charges_e": {"As": 0.42, "Sb": 2.79, "Se": -1.78}}, "run_times": ["r²SCAN+rVV10 relaxation, perturbation theory with a field and Allen–Feldman sums in our DFT code, 4 runs (98 to 102 atoms): 911 to 1,646 s each on 16 vCPUs (AMD EPYC).", "r²SCAN+rVV10 relaxation, perturbation theory and Allen–Feldman sums in our DFT code, 2 runs (102 atoms): 963 to 1,036 s each on 16 vCPUs (AMD EPYC)."]}